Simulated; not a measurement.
{"formula": "Co5RhO8", "space_group": "R-3m", "property": "Bader charges", "method": {"name": "r²SCAN+U (U = 2.3 eV on Co), with Bader's analysis of the density", "program": "our DFT code", "known_error": "In our tests on over 100 crystals, our DFT code's and VASP's mean charges of an element differed by 0.01 e in the median, and by about 0.3 e at most, in perchlorates, where our DFT code's match a calculation with all the electrons."}, "notes": ["Sites are numbered by element in the order of the structure's list, and are given only where an element's atoms differ by 0.05 e or more.", "A Bader charge is not an oxidation state: in a salt it's usually smaller, and in an alloy it also counts how the atoms share the space.", "Our own script averages the atoms' charges, and gives any maximum of the density on a bond between two like atoms of a non-metal or metalloid to those atoms.", "The remaining notes are on the crystal's structure and ground state.", "In our tests on oxides, the gap in r²SCAN with a U missed measured ones by 0.5 eV on average, and was about as often too wide as too narrow.", "r²SCAN+U can choose the wrong magnetic order, or give one to a crystal that really has none."], "values": {"mean_charges_e": {"Co": 1.46, "Rh": 1.36, "O": -1.08}, "charges_of_unlike_sites_e": {"Co1": 1.38, "Co2": 1.51}, "mean_basin_volumes_Å3": {"Co": 8.7, "Rh": 11.5, "O": 10.3}}, "structure": {"cell": {"a": 5.742, "c": 14.481}, "sites": [["Co", "6c", 0, 0, 0.3736], ["Co", "9d", 0.5, 0, 0.5], ["Rh", "3a", 0, 0, 0], ["O", "6c", 0, 0, 0.2366], ["O", "18h", 0.152, 0.848, 0.0929]], "relaxed_in": "r²SCAN+U (U = 2.3 eV on Co)", "starting_structure": "a guess, made by putting other elements into another crystal's structure, and relaxing or resizing it with learned potentials"}, "ground_state": {"method": "r²SCAN+U", "program": "our DFT code", "energy_above_hull_meV_per_atom": 3, "magnetic_order": "antiferromagnetic"}, "run_times": {"this_property": ["Our DFT code, r²SCAN+U single point with Bader charges (28 atoms, 200 k-points, spin-polarised): 55 s on 16 vCPUs (AMD EPYC)."]}}